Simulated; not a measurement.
{"formula": "YbTe", "space_group": "Fm-3m", "property": "the optical frequencies, with the atoms that move in each", "method": {"name": "lattice dynamics at Γ, starting from the crystal as relaxed in r²SCAN+D3", "program": "our DFT code", "run_in": "r²SCAN+D3", "as_run": ["Our DFT code calculated the vibrations at Γ by perturbation theory in r²SCAN+D3, for the relaxed crystal."], "in_general": "The harmonic frequencies at the zone centre of the primitive cell are calculated in the ground state's own method and magnetic order, for a metal or an insulator. They leave out the longitudinal shift, anharmonicity and the rest of the zone, so they can't show that a crystal is stable. Against 15 or more crystals' measurements, r²SCAN's and HSE06's highest frequency was typically 2 or 3% off, more if soft. Our DFT code gives the force constants, or VASP the forces on displaced atoms, from which our own scripts take them. The scripts impose the crystal's symmetry and the acoustic sum rule, and find the modes."}, "notes": ["Our DFT code calculated the vibrations at Γ by perturbation theory in r²SCAN+D3, for the relaxed crystal."], "values": {"lowest_optical_vibration_at_Γ_in_cm⁻¹": 123, "highest_vibration_at_Γ_without_the_longitudinal_shift_in_cm⁻¹": 123}, "structure": {"cell": {"a": 6.223}, "sites": [["Yb", "4a", 0, 0, 0], ["Te", "4b", 0.5, 0.5, 0.5]], "relaxed_in": "r²SCAN+D3", "starting_structure": "a measured one from the Crystallography Open Database"}, "notes_on_the_results": {"notes": ["Optical vibrations at Γ in cm⁻¹: 123 (×3). Its kinetic energy is 58% Te and 42% Yb.", "Each element's frequency in cm⁻¹, if one of its atoms moved in every primitive cell, all in step, with the other atoms held, as a root mean square over sites and directions: Yb 80 and Te 93. The root mean square of all the frequencies at Γ, with the three acoustic ones as zero, is 87 cm⁻¹."]}, "run_times": {"this_calculation": ["Our DFT code, r²SCAN+D3 DFPT Γ-point phonons with their ground state (2 atoms, 15×15×15 k-mesh): 45 s on 16 vCPUs (Intel Xeon)."]}}